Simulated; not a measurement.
{"formula": "La2Pd4CuZn3", "space_group": "P-4m2", "property": "Bader charges", "method": {"name": "r²SCAN, with Bader's analysis of the density", "program": "our DFT code", "known_error": "In our tests on over 100 crystals, our DFT code's and VASP's mean charges of an element differed by 0.01 e in the median, and by about 0.3 e at most, in perchlorates, where our DFT code's match a calculation with all the electrons."}, "notes": ["Sites are numbered by element in the order of the structure's list, and are given only where an element's atoms differ by 0.05 e or more.", "A Bader charge is not an oxidation state: in a salt it's usually smaller, and in an alloy it also counts how the atoms share the space.", "Our own script averages the atoms' charges, and gives any maximum of the density on a bond between two like atoms of a non-metal or metalloid to those atoms.", "Electrons between the atoms, as in an electride, count as an atom's unless the density has a maximum there."], "values": {"mean_charges_e": {"La": 1.6, "Pd": -0.84, "Cu": -0.11, "Zn": 0.09}, "charges_of_unlike_sites_e": {"Pd1": -0.67, "Pd2": -0.67, "Pd3": -1.01, "Zn1": 0.13, "Zn2": 0.06}, "mean_basin_volumes_Å3": {"La": 22.0, "Pd": 21.5, "Cu": 15.3, "Zn": 14.9}}, "structure": {"cell": {"a": 4.22, "c": 10.661}, "sites": [["La", "2g", 0, 0.5, 0.2536], ["Pd", "1a", 0, 0, 0], ["Pd", "1b", 0.5, 0.5, 0], ["Pd", "2g", 0, 0.5, 0.6354], ["Cu", "1c", 0.5, 0.5, 0.5], ["Zn", "1d", 0, 0, 0.5], ["Zn", "2g", 0, 0.5, 0.8704]], "relaxed_in": "r²SCAN", "starting_structure": "a calculated one from the Alexandria database"}, "ground_state": {"method": "r²SCAN", "program": "our DFT code", "energy_above_hull_meV_per_atom": 45, "magnetic_order": "none"}, "run_times": {"this_property": ["Our DFT code, r²SCAN single point with Bader charges (10 atoms, 432 k-points): 58 s on 4 vCPUs (Intel Xeon)."]}}